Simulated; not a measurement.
{"formula": "Sr2ScGaS5", "space_group": "Cmc2_1", "property": "orbital make-up of the electronic states", "method": {"name": "r²SCAN, with Löwdin's projections of the states", "program": "our DFT code", "known_error": "In our tests on 61 crystals, our DFT code and VASP agreed within 0.05 eV on a centre and 1 point on a share nine times in ten, but another choice of orbitals often changes a share by 10 to 60% of itself, and typically moves a centre by 0.1 eV, or by 0.3 for an early metal's d and 0.7 for a metal's p."}, "notes": ["Our DFT code projects the states on free atoms' orbitals, made orthogonal by Löwdin's method, and our own script averages over energy, so counts and shares are approximate.", "A shell's centre is the mean energy of the middle 80% of its filled states, over all its element's atoms, and its marks are the means around their 10% and 90% points. Its count includes its share of the bonds, so a formally empty shell has one too.", "Energies are from the valence-band top, and states are counted down to −17 eV. A shell may have gaps between its marks, so its centre is a mean and needn't be a level. Weight in a distant band can pull a mark far out, and the centre too.", "The shares of the highest filled and the lowest empty state are means over any states that are degenerate with them. Those within 0.3 eV can differ, since a flatter band nearby can outweigh that state.", "The rest of the states lies in shells that aren't named, such as most elements' outer s, or in no orbital, as between the atoms. Most metals' empty p shells aren't projected on, so their neighbours' counts and shares take in part of that weight.", "The empty d shell of Sr is projected on for the shares, and not for the counts.", "The d shells of Sr and Sc are wide enough to take in part of the neighbours' states, so their weight in the filled states can be too high.", "The remaining notes are on the crystal's structure and ground state.", "The gap in r²SCAN is typically 20 to 30% too narrow, by our tests."], "structure": {"cell": {"a": 3.861, "b": 17.436, "c": 12.265}, "sites": [["Sr", "4a", 0, 0.1177, 0], ["Sr", "4a", 0, 0.1299, 0.3634], ["Sc", "4a", 0, 0.2101, 0.6566], ["Ga", "4a", 0, 0.4404, 0.2476], ["S", "4a", 0, 0.0502, 0.6421], ["S", "4a", 0, 0.2919, 0.0191], ["S", "4a", 0, 0.3131, 0.3046], ["S", "4a", 0, 0.3509, 0.678], ["S", "4a", 0, 0.4989, 0.9062]], "relaxed_in": "r²SCAN", "starting_structure": "a calculated one from the Alexandria database"}, "values": {"filled_shells": {"Sc 3d": {"electrons_per_atom": 1.6, "centre_eV": null, "lower_mark_eV": null, "upper_mark_eV": -0.9}, "Ga 4s": {"electrons_per_atom": 1.0, "centre_eV": -7.48, "lower_mark_eV": -13.0, "upper_mark_eV": -4.5}, "Ga 4p": {"electrons_per_atom": 1.7, "centre_eV": null, "lower_mark_eV": null, "upper_mark_eV": -2.0}, "S 3p": {"electrons_per_atom": 5.0, "centre_eV": -1.76, "lower_mark_eV": -3.7, "upper_mark_eV": -0.5}}, "shares_within_0.3_eV_of_the_valence_band_top_percent": {"S 3p": 92, "Sr 4d": 3, "Sc 3d": 2, "Ga 4p": 1, "the rest": 2}, "shares_within_0.3_eV_of_the_conduction_band_bottom_percent": {"Sc 3d": 61, "Sr 4d": 18, "S 3p": 7, "Ga 4s": 3, "Ga 4p": 2, "the rest": 8}, "shares_of_the_highest_filled_state_percent": {"S 3p": 95, "Sc 3d": 2, "Sr 4d": 1, "the rest": 2}, "shares_of_the_lowest_empty_state_percent": {"Sc 3d": 61, "Sr 4d": 27, "S 3p": 4, "the rest": 7}}, "ground_state": {"method": "r²SCAN", "program": "our DFT code", "energy_above_hull_meV_per_atom": 13, "magnetic_order": "none"}, "notes_on_the_results": {"notes": ["Part of Sc 3d lies far down, among the s bands, which pull its lower mark down to −8.8 eV, and can pull its centre too, which comes out at −2.29 eV, so neither is given as a value.", "Part of Ga 4p lies far down, among the s bands, which pull its lower mark down to −12.3 eV, and can pull its centre too, which comes out at −6.12 eV, so neither is given as a value."]}, "run_times": {"this_property": ["Our DFT code, r²SCAN single point with density of states, 2 runs (18 atoms, 147 k-points, 1,125-point k-mesh for the density of states): 1.8 to 1.9 min each on 16 vCPUs (AMD EPYC).", "Of these, the runs added for the analysis of the shells (methods run: r²SCAN) used 29 vCPU-minutes.", "Of these, the runs added for the analysis of the band edges (methods run: r²SCAN) used 30 vCPU-minutes.", "A calculation may also rest on runs that weren't added for it."]}}